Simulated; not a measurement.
{"formula": "InN", "crystal": "InN", "space_group": "P6_3mc", "property": "how much a point defect lowers the lattice thermal conductivity", "of": {"defect": "La on In's site", "site": "2b (0.3333, 0.6667, -0.0022)", "charge": 0, "unpaired_electrons": 0, "guest's_distance_from_that_site_in_r²SCAN_Å": 0.04, "masses_amu": {"La": 138.9, "In": 114.8}, "1e20_per_cm3_as_percent_of_the_atoms": 0.16}, "series": ["Defects on In's site in InN, at a charge of 0, as scatterers of heat", "La on In's site in InN, at each charge, as a scatterer of heat", "La on In's site in different crystals, at a charge of 0, as a scatterer of heat"], "method": {"programs": "VASP 6.6.1 for the forces, phono3py 4.13 for three-phonon scattering and the Boltzmann equation, FourPhonon 1.3 for four-phonon scattering, and our own scripts for the sum over the three lowest branches, isotope scattering (by Tamura's formula), relaxations, force constants and T-matrix", "steps": ["The defect's spin and starting structure were taken from a separate search of ours in VASP, among several structures. By that search's energies in r²SCAN, set against HSE06's band edges, this is its stable charge for Fermi levels from 0 to 0.68 eV above the valence-band top, in a gap of 0.68 eV.", "It was relaxed in r²SCAN in supercells of 72 and 192 sites, and from r²SCAN's structure in HSE06 and in PBEsol in 72, each at that method's own lattice constants. Since one k-point can distort a defect in the small supercell, r²SCAN relaxed it there with 3 symmetric ones, and the force that one alone then leaves was taken out of the other two methods' relaxations. Its distances and stretching constants are given for the large supercell in r²SCAN, and for the small one in the other two.", "In each of those, force constants were calculated for the guest and its first neighbours, and for any far-moved or spin-bearing atoms and their neighbours, by moves of ±0.02 Å, with symmetry used for equivalent atoms. In r²SCAN's small supercell that was done for the nearest 18 atoms, out to about the second neighbours, and every method takes the outer ones' part from there. HSE06 and PBEsol take the change from the small supercell to the large one from r²SCAN. Further out, to about 10 Å, the change in the force constants comes from the defect's strain and the pure crystal's third-order constants.", "Each phonon's rate of scattering is the T-matrix's, which holds to all orders for one defect in an endless crystal (after Mingo and others, 2010). It's averaged over the defect's orientations, multiplied by the concentration, and added to the phonon's other rates. A rate that is given for a frequency is a weighted mean over the phonons within about 12% of it, each scaled to it as the fourth power (or within about 20% and as the square, for the pure crystal's). So near a sharp resonance it can be far from the rate at that very frequency. Mass and bonds interfere, so their separate parts don't add up to the whole. A resonance here is a frequency at which one scattering channel's phase shift rises through an odd multiple of π/2, where that channel scatters as strongly as it can. It may be sharp or very broad, and is counted only if the shift goes on by at least 0.1π before it falls back. The shifts are found with the crystal's spectrum smoothed over about 0.2% of its highest frequency, so a resonance that needs a sharper feature of that spectrum, such as a flat band's edge, isn't counted. In 200 tests on coarser grids of frequencies and wavevectors, 96% gave the same result within 3%. In the others the lowest resonance moved by up to 60%, or was found on only one grid.", "The pure crystal was relaxed in each method, at 0 K and with no thermal expansion. HSE06's was relaxed in r²SCAN with the hybrid's change in the forces and stress added, as found in a supercell of 72 atoms.", "Its harmonic force constants come from moving each atom by ±0.02 Å, in r²SCAN in a supercell of 192 atoms. HSE06's and PBEsol's are those, plus the method's own difference from r²SCAN in 72 atoms. Each supercell has one k-point, away from Γ, and a cutoff of 420 eV. The dipoles' long-range part has VASP's Born charges in PBEsol, and the electronic permittivity in HSE06 from our DFT code. It's multiplied by 1.08 in HSE06 and 0.89 in PBEsol, as fitted to their distant force constants.", "Its third- and fourth-order constants were fitted to the forces in small, randomly shaken supercells, in r²SCAN and in PBEsol. HSE06 has no fit of its own. It takes r²SCAN's, with the third order multiplied by 1.02, the ratio of the two methods' cubic forces in one shaken supercell.", "The conductivity is the lattice's alone, with three-phonon, four-phonon and natural isotope scattering, and is a mean over directions unless one is named. Relaxation times were summed over a mesh of 10,625 wavevectors, except in the three lowest branches, which our own script summed over 6,000 distinct ones that crowd towards Γ. There the three- and four-phonon rates are interpolated, with the three-phonon ones near Γ calculated on meshes two and four times as fine. For longer waves than were calculated, both are taken to fall as the square of the frequency. What the full solution of the Boltzmann equation adds to the relaxation times' result was taken from a mesh of 2,025 wavevectors, and the tunnelling between branches was added."], "known_error": "This method missed our pass mark against measurements at 300 K. For 11 impurities that give few free carriers, r²SCAN's added thermal resistivity is typically off by a factor of 1.6, either way, where the mark was 1.5. The worst three are off by 2.5 to 3, and the conductivity itself typically by 22%. Of 21 pairs of their samples that differ clearly, 15 are in the right order. A twelfth impurity gave no result. The change in the force constants is cut off beyond the nearest atoms, in every method alike. Against r²SCAN's own forces for a frozen sound wave, on ten dopants, that put the bonds' part of the scattering off by about 10% in the middle of the acoustic band, and by a typical factor of 1.5 (2.7 at worst) at the lowest frequencies tested, either way. Against published calculations of 12 defects, r²SCAN's added resistivity is within 40% for nine. For three shallow dopants it's about two to four times smaller than theirs, which we haven't explained."}, "results": {"r²SCAN": {"mean_conductivity_at_300_K_W_per_m_K": {"pure": 114, "1e17 per cm³": 114, "1e18 per cm³": 112, "1e19 per cm³": 101, "1e20 per cm³": 64.2, "1e21 per cm³": 21.8}, "defects_per_cm3_that_lower_it_by": {"a tenth": 8.9e+18, "half": 1.4e+20}, "with_1e20_defects_per_cm3": {"fall_at_300_K_percent": 44, "added_thermal_resistivity_at_300_K_m_K_per_kW": 6.8, "conductivity_at_300_K_with_part_of_the_scattering_W_per_m_K": {"the change of mass alone": 104, "the change of the bonds alone": 69.2}, "other_conductivities_W_per_m_K": {"across c, at 300 K": {"pure": 111, "with_defects": 63.8}, "along c, at 300 K": {"pure": 120, "with_defects": 65.1}, "at 200 K": {"pure": 196, "with_defects": 87.7}, "at 400 K": {"pure": 78.2, "with_defects": 50.1}, "at 600 K": {"pure": 46.4, "with_defects": 33.9}, "with boundaries that limit free paths to 20 nm, at 300 K": {"pure": 12.7, "with_defects": 10.8}, "with boundaries that limit free paths to 100 nm, at 300 K": {"pure": 35.3, "with_defects": 25.3}, "with boundaries that limit free paths to 1000 nm, at 300 K": {"pure": 80.0, "with_defects": 46.7}}, "below_which_half_of_the_heat_is_carried_by_relaxation_times_at_300_K": {"frequency_THz": {"pure": 2.7}, "free_path_nm": {"pure": 260}}, "mean_scattering_rates_of_phonons_at_300_K_per_ns": {"0.5 THz": {"by_the_defects": 0.052, "by_their_mass_alone": 0.00091, "by_their_bonds_alone": 0.05, "in_the_pure_crystal": 1.4}, "1 THz": {"by_the_defects": 0.93, "by_their_mass_alone": 0.016, "by_their_bonds_alone": 0.84, "in_the_pure_crystal": 3.0}, "1.5 THz": {"by_the_defects": 7.3, "by_their_mass_alone": 0.094, "by_their_bonds_alone": 5.4, "in_the_pure_crystal": 5.3}, "2 THz": {"by_the_defects": 63, "by_their_mass_alone": 0.42, "by_their_bonds_alone": 37, "in_the_pure_crystal": 11}, "3 THz": {"by_the_defects": 35, "by_their_mass_alone": 3.7, "by_their_bonds_alone": 30, "in_the_pure_crystal": 38}, "4 THz": {"by_the_defects": 14, "by_their_mass_alone": 3.4, "by_their_bonds_alone": 11, "in_the_pure_crystal": 25}}}, "lowest_resonance": {"frequency_THz": 2.1}, "the_guest's_neighbours": [{"to": "3 N", "distance_Å": 2.35, "stretching_constant_eV_per_Å2": 6.2}, {"to": "1 N", "distance_Å": 2.38, "stretching_constant_eV_per_Å2": 5.4}], "In's_neighbours_in_the_pure_crystal": [{"to": "3 N", "distance_Å": 2.16, "stretching_constant_eV_per_Å2": 7.0}, {"to": "1 N", "distance_Å": 2.17, "stretching_constant_eV_per_Å2": 6.5}], "principal_stiffnesses_against_moving_that_atom_alone_eV_per_Å2": {"La": [11.9, 13.8, 13.8], "In in the pure crystal": [13.9, 14.7, 14.7]}}, "HSE06": {"mean_conductivity_at_300_K_W_per_m_K": {"pure": 128, "1e17 per cm³": 128, "1e18 per cm³": 126, "1e19 per cm³": 115, "1e20 per cm³": 73.2, "1e21 per cm³": 24.9}, "defects_per_cm3_that_lower_it_by": {"a tenth": 9.8e+18, "half": 1.5e+20}, "with_1e20_defects_per_cm3": {"fall_at_300_K_percent": 43, "added_thermal_resistivity_at_300_K_m_K_per_kW": 5.8, "conductivity_at_300_K_with_part_of_the_scattering_W_per_m_K": {"the change of mass alone": 116, "the change of the bonds alone": 79.3}, "other_conductivities_W_per_m_K": {"across c, at 300 K": {"pure": 126, "with_defects": 73.2}, "along c, at 300 K": {"pure": 132, "with_defects": 73.1}, "at 200 K": {"pure": 221, "with_defects": 101}, "at 400 K": {"pure": 87.6, "with_defects": 56.9}, "at 600 K": {"pure": 52.0, "with_defects": 38.5}, "with boundaries that limit free paths to 20 nm, at 300 K": {"pure": 13.3, "with_defects": 11.3}, "with boundaries that limit free paths to 100 nm, at 300 K": {"pure": 37.6, "with_defects": 27.2}, "with boundaries that limit free paths to 1000 nm, at 300 K": {"pure": 87.7, "with_defects": 51.7}}, "below_which_half_of_the_heat_is_carried_by_relaxation_times_at_300_K": {"frequency_THz": {"pure": 2.8}, "free_path_nm": {"pure": 280}}, "mean_scattering_rates_of_phonons_at_300_K_per_ns": {"0.5 THz": {"by_the_defects": 0.04, "by_their_mass_alone": 0.0008, "by_their_bonds_alone": 0.039, "in_the_pure_crystal": 1.1}, "1 THz": {"by_the_defects": 0.71, "by_their_mass_alone": 0.014, "by_their_bonds_alone": 0.64, "in_the_pure_crystal": 2.6}, "1.5 THz": {"by_the_defects": 5.1, "by_their_mass_alone": 0.082, "by_their_bonds_alone": 3.9, "in_the_pure_crystal": 4.8}, "2 THz": {"by_the_defects": 41, "by_their_mass_alone": 0.35, "by_their_bonds_alone": 23, "in_the_pure_crystal": 9.6}, "3 THz": {"by_the_defects": 38, "by_their_mass_alone": 4.1, "by_their_bonds_alone": 34, "in_the_pure_crystal": 38}, "4 THz": {"by_the_defects": 16, "by_their_mass_alone": 3.7, "by_their_bonds_alone": 12, "in_the_pure_crystal": 25}}}, "lowest_resonance": {"frequency_THz": 2.3}, "the_guest's_neighbours": [{"to": "3 N", "distance_Å": 2.33, "stretching_constant_eV_per_Å2": 6.7}, {"to": "1 N", "distance_Å": 2.37, "stretching_constant_eV_per_Å2": 5.6}], "In's_neighbours_in_the_pure_crystal": [{"to": "4 N", "distance_Å": 2.16, "stretching_constant_eV_per_Å2": 6.9}], "principal_stiffnesses_against_moving_that_atom_alone_eV_per_Å2": {"La": [12.4, 14.5, 14.5], "In in the pure crystal": [14.2, 15.1, 15.1]}}, "PBEsol": {"mean_conductivity_at_300_K_W_per_m_K": {"pure": 109, "1e17 per cm³": 108, "1e18 per cm³": 107, "1e19 per cm³": 96.9, "1e20 per cm³": 61.6, "1e21 per cm³": 21.1}, "defects_per_cm3_that_lower_it_by": {"a tenth": 9.1e+18, "half": 1.4e+20}, "with_1e20_defects_per_cm3": {"fall_at_300_K_percent": 43, "added_thermal_resistivity_at_300_K_m_K_per_kW": 7.0, "conductivity_at_300_K_with_part_of_the_scattering_W_per_m_K": {"the change of mass alone": 99.6, "the change of the bonds alone": 66.7}, "other_conductivities_W_per_m_K": {"across c, at 300 K": {"pure": 106, "with_defects": 61.3}, "along c, at 300 K": {"pure": 115, "with_defects": 62.4}, "at 200 K": {"pure": 188, "with_defects": 84.6}, "at 400 K": {"pure": 74.4, "with_defects": 47.8}, "at 600 K": {"pure": 43.9, "with_defects": 32.3}, "with boundaries that limit free paths to 20 nm, at 300 K": {"pure": 12.3, "with_defects": 10.4}, "with boundaries that limit free paths to 100 nm, at 300 K": {"pure": 33.9, "with_defects": 24.4}, "with boundaries that limit free paths to 1000 nm, at 300 K": {"pure": 76.4, "with_defects": 44.9}}, "below_which_half_of_the_heat_is_carried_by_relaxation_times_at_300_K": {"frequency_THz": {"pure": 2.6}, "free_path_nm": {"pure": 280}}, "mean_scattering_rates_of_phonons_at_300_K_per_ns": {"0.5 THz": {"by_the_defects": 0.056, "by_their_mass_alone": 0.00097, "by_their_bonds_alone": 0.055, "in_the_pure_crystal": 1.4}, "1 THz": {"by_the_defects": 1.0, "by_their_mass_alone": 0.017, "by_their_bonds_alone": 0.91, "in_the_pure_crystal": 3.1}, "1.5 THz": {"by_the_defects": 8.2, "by_their_mass_alone": 0.1, "by_their_bonds_alone": 5.9, "in_the_pure_crystal": 5.5}, "2 THz": {"by_the_defects": 68, "by_their_mass_alone": 0.48, "by_their_bonds_alone": 42, "in_the_pure_crystal": 11}, "3 THz": {"by_the_defects": 30, "by_their_mass_alone": 3.4, "by_their_bonds_alone": 25, "in_the_pure_crystal": 37}, "4 THz": {"by_the_defects": 12, "by_their_mass_alone": 3.1, "by_their_bonds_alone": 8.8, "in_the_pure_crystal": 23}}}, "lowest_resonance": {"frequency_THz": 2.1}, "the_guest's_neighbours": [{"to": "3 N", "distance_Å": 2.33, "stretching_constant_eV_per_Å2": 6.5}, {"to": "1 N", "distance_Å": 2.36, "stretching_constant_eV_per_Å2": 5.6}], "In's_neighbours_in_the_pure_crystal": [{"to": "4 N", "distance_Å": 2.16, "stretching_constant_eV_per_Å2": 6.8}], "principal_stiffnesses_against_moving_that_atom_alone_eV_per_Å2": {"La": [11.8, 13.6, 13.6], "In in the pure crystal": [13.5, 14.2, 14.2]}}}, "agreement": "At 300 K, 1e20 of these defects per cm³ lower the mean conductivity by 44% in r²SCAN, 43% in HSE06 and 43% in PBEsol. So the methods roughly agree on the added resistivity, whose largest value is 1.20 times the smallest. Beside that of the In that it replaces, the guest's mean stiffness is 9% lower in r²SCAN, 6% lower in HSE06 and 7% lower in PBEsol. In every method the change of the bonds alone scatters more than that of mass. The lowest resonance is at 2.1 THz in r²SCAN, 2.3 THz in HSE06 and 2.1 THz in PBEsol.", "structure": {"host": {"cell_in_Å": {"r²SCAN": {"a": 3.552, "c": 5.729}, "HSE06": {"a": 3.541, "c": 5.712}, "PBEsol": {"a": 3.538, "c": 5.716}}, "sites_in_r²SCAN": [["In", "2b", 0.3333, 0.6667, -0.0022], ["N", "2b", 0.3333, 0.6667, 0.3772]], "starting_structure": "a measured one from the Crystallography Open Database"}, "the_guest's_place_in_r²SCAN_as_fractions_of_the_cell": [0.333, 0.666, 0.991], "nearby_atoms_in_r²SCAN_in_Å_from_the_guest_with_x_along_a_and_y_in_the_plane_of_a_and_b": [["La", 0.0, 0.0, 0.0], ["N", 1.94, -1.12, -0.72], ["N", 0.0, 2.24, -0.72], ["N", -1.94, -1.12, -0.72], ["N", 0.0, 0.0, 2.38], ["N", 0.0, 0.0, -3.45], ["In", 1.83, -1.05, -2.87], ["In", 0.0, 2.11, -2.87], ["In", -1.82, -1.05, -2.87], ["In", -3.6, -0.01, 0.03], ["In", -1.81, -3.12, 0.03], ["In", 1.79, -1.03, 2.96], ["In", -1.79, 3.13, 0.03], ["In", 0.0, 2.07, 2.96], ["In", 1.82, -3.12, 0.03], ["In", 3.61, -0.01, 0.03], ["In", 1.79, 3.13, 0.03], ["In", -1.79, -1.04, 2.96]]}, "notes": {"on all the methods": ["These values are for this defect alone, spread at random, with no clusters or precipitates. The higher concentrations may be far more than the crystal can dissolve.", "Spin–orbit coupling is left out.", "In r²SCAN, the added resistivity at 1e20 per cm³ changes by 1.7% without the finest mesh of wavevectors, by relaxation times, and by 2.8% if the second neighbours' own force constants come from the strain alone.", "The pure crystal's band gap closes, or nearly so, at Γ in PBEsol. The supercells' k-points avoid Γ, and have a gap.", "The pure crystal's own force constants and scattering rates were calculated once beforehand, in 780 core-hours, which the runs below leave out."]}, "run_times": ["r²SCAN relaxation in VASP, 2 runs (72 to 192 atoms): 861 to 2,319 s each on 32 vCPUs (AMD EPYC, Intel Xeon).", "r²SCAN relaxation in VASP (72 atoms): 191 s on 16 vCPUs (AMD EPYC).", "r²SCAN force constants in VASP, 3 runs (72 atoms): 787 to 2,739 s each on 16 vCPUs (AMD EPYC).", "the change in the force constants, and the supercell's stability, 4 runs: 2 s each on 4 vCPUs (AMD EPYC, Intel Xeon).", "r²SCAN force constants in VASP, 3 runs (192 atoms): 5,107 to 11,189 s each on 32 vCPUs (AMD EPYC, Intel Xeon).", "the T-matrix, and the Boltzmann equation in phono3py, 3 runs: 166 to 259 s each on 16 vCPUs (AMD EPYC, Intel Xeon).", "the scattering's phase shifts, for any resonances, 3 runs: 59 to 95 s each on 16 vCPUs (AMD EPYC).", "HSE06 relaxation in VASP (72 atoms): 810 s on 32 vCPUs (Intel Xeon).", "HSE06 force constants in VASP, 3 runs (72 atoms): 2,190 to 3,735 s each on 32 vCPUs (AMD EPYC, Intel Xeon).", "PBEsol relaxation in VASP (72 atoms): 140 s on 16 vCPUs (Intel Xeon).", "PBEsol force constants in VASP (72 atoms): 1,165 s on 16 vCPUs (Intel Xeon)."]}